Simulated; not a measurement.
{"formula": "TlCoPuCl6", "space_group": "Cc", "property": "magnetic ordering temperature, exchange couplings and magnons", "method": {"name": "r²SCAN+U (U = 2.3 eV on Co and 1 eV on Pu) fit to collinear orders' energies, with a classical Monte Carlo", "program": "The DFT code and UppASD 6.0.2", "known_error": "On oxides and fluorides with a U it was mostly too low, and came within a quarter of the measured ordering temperature for 7 of 9 in our first test but only 1 of 11 in a second, where it gave 0.1 to 2 times the measured one, and it was far too high for a ferromagnetic iodide."}, "notes": ["These values belong to the calculated collinear order, which may well not be the real one, and another order would have others.", "The couplings are from the energies of collinear orders, with the relaxed crystal held. 22 runs were made, in cells of up to 36 atoms. The k-meshes have 8 to 16 points.", "The Curie–Weiss temperature is much rougher than an ordering temperature, and can have the wrong sign where couplings compete.", "With a U the couplings and magnons may still be too strong. Classical spins order too low, which can hide that in the temperature.", "The remaining notes are on the crystal's structure and ground state.", "The crystal's structure is within 0.1 Å of space group P-31c.", "In our tests on five chlorides and bromides, the gap in r²SCAN with a U was up to 1.5 eV too narrow.", "With spin–orbit coupling a gap in r²SCAN+U is usually too narrow, so it needn't be nearer the real one than the gap without.", "r²SCAN+U can choose the wrong magnetic order, or give one to a crystal that really has none.", "With a U, an order of the d orbitals can distort a crystal far more than it really does."], "caution": "Some of these results are doubtful; see the notes after them.", "values": {"neel_temperature_K": null}, "structure": {"cell": {"a": 6.816, "b": 11.773, "c": 13.793, "beta": 90.04}, "sites": [["Tl", "4a", 0, 0.0002, 0], ["Co", "4a", 0.0003, 0.3332, 0.25], ["Pu", "4a", 0.4985, 0.1673, 0.25], ["Cl", "4a", 0.1329, 0.486, 0.3546], ["Cl", "4a", 0.1648, 0.1927, 0.3564], ["Cl", "4a", 0.2079, 0.1756, 0.8554], ["Cl", "4a", 0.2926, 0.3214, 0.1434], ["Cl", "4a", 0.3372, 0.3095, 0.6455], ["Cl", "4a", 0.367, 0.0158, 0.6447]], "relaxed_in": "r²SCAN+U (U = 2.3 eV on Co and 1 eV on Pu)", "starting_structure": "a calculated one from the Alexandria database"}, "ground_state": {"method": "r²SCAN+U", "program": "dft", "energy_above_hull_meV_per_atom": 49, "magnetic_order": "antiferromagnetic", "kind_of_order_is_decided_in_this_method": false}, "notes_on_the_results": {"notes": ["Because of the f moments of Pu, none of the figures below is given as a value.", "They are fitted to E = −Σ J e·e over pairs of unit vectors, so a positive J favours parallel spins. There are 16 couplings, out to 7.9 Å, which take in those of longer bonds. Of the couplings, 4 are too small to tell from none, and taken as none. The fit has no separate term for 4 bonds within that reach, the shortest at 7.86 Å, so their couplings are either missing or taken in by others. The fit misses the energies by 0.01 meV per spin, where those energies span 6.7 meV per spin. The spins are Co 3.0 and Pu 5.0 μB, by the orders' net moments. Spin–orbit coupling is left out, and the functional describes the f moments of Pu badly, so what follows may be far from the truth.", "The chief couplings in meV, each with the first atom's number of such neighbours and how their spins lie: Co–Pu −2.60 (1 at 3.92 Å, opposed), −2.03 (1 at 3.94 Å, opposed), −1.95 (1 at 3.94 Å, opposed), +0.01 (2 at 6.90 Å, parallel), −0.02 (1 at 7.84 Å, opposed); Co–Co −0.05 (2 at 6.81 Å, parallel), −0.03 (2 at 6.81 Å, parallel), −0.02 (2 at 6.81 Å, parallel), −0.08 (2 at 7.94 Å, opposed); Pu–Pu +0.02 (2 at 6.81 Å, parallel), +0.01 (2 at 6.81 Å, parallel).", "All of one atom's couplings add up to: Co +6.59, Pu +6.68 meV. In such a sum each counts as positive where it favours this order. In the model, parallel spins lie 6.7 meV per spin above this order, with the structure held.", "In the model this order is stable against every small turn, so no spiral, canting or other order lies lower.", "In a classical Monte Carlo (UppASD) it orders at 12 K, against 26 K in mean field. The Curie–Weiss temperature is −23 K for these classical spins.", "Magnons, by UppASD's linear spin-wave theory without anisotropy: their band is 4.4 meV wide, and long waves travel at 0.62 km/s in the fastest direction and 0.19 in the slowest.", "With the same couplings, quantum spins that all had one S would have mean-field and Curie–Weiss temperatures (S + 1)/S times as large as these classical ones. But the model's moments differ in size, and if the real spins do too, no such factor holds.", "The remaining notes are on the crystal's structure and ground state.", "The crystal's relaxation began in space group P-31c with 18 atoms in the primitive cell, and didn't keep that symmetry.", "The ground state's moments on plutonium are the spins alone, without the orbital moments that spin–orbit coupling brings. The real moments on plutonium, and their order, may be quite different, or they may vanish.", "The magnetic order is undecided, since the lowest states are too close to rank with confidence."]}, "run_times": {"this_property": ["r²SCAN+U single point, 20 runs (spin-polarised): from 22 s (18 atoms, 16 k-points) to 2.9 min (36 atoms, 12 k-points) on 16 vCPUs (AMD EPYC), summing to 34 min.", "r²SCAN+U single point, 2 runs (18 atoms, 16 k-points, spin-polarised): 71 to 79 s each on 4 vCPUs (AMD EPYC).", "UppASD, classical Heisenberg Monte Carlo temperature scan with the model's ground state and spin waves (4 spins and 24 couplings per cell, supercells of some thousands of spins): 39 s on 16 vCPUs (AMD EPYC).", "Together these used 9.3 vCPU-hours."]}}